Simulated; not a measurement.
{"formula": "YbBr3", "space_group": "C2/m", "property": "altermagnetism and spin splitting", "method": {"name": "r²SCAN+rVV10", "program": "dft", "known_error": "Its classing of a given order agreed with a second analysis for all 137 antiferromagnets in our tests, so it is as sure as the calculated order and structure."}, "notes": ["These values belong to the calculated collinear order, which may well not be the real one, and another order would have others.", "The values leave out spin–orbit coupling.", "The remaining notes are on the crystal's structure and ground state.", "r²SCAN binds trivalent Yb too weakly, by about 0.6 eV for each Yb atom beyond its usual error, and divalent YbCl₂ by 0.4, in our tests against measurement. It also puts Yb's filled 4f levels too high, which narrows the gap of a compound of divalent Yb or closes it.", "The ground state's two gaps alone don't show whether spin–orbit coupling has inverted the bands.", "Beside the open 4f shell of trivalent Ce, Eu or Yb, the gap in r²SCAN+rVV10 usually opens at the 4f levels, and was 4 to 8 times too narrow in our tests on five oxides.", "With spin–orbit coupling a gap in r²SCAN+rVV10 is usually too narrow, unless the bands are inverted, so it needn't be nearer the real one than the gap without.", "r²SCAN+rVV10 can choose the wrong magnetic order, or give one to a crystal that really has none."], "caution": "The crystal's structure or ground state is in some doubt; see the notes after the results.", "structure": {"cell": {"a": 7.006, "b": 12.118, "c": 6.613, "beta": 110.62}, "sites": [["Yb", "4g", 0, 0.1662, 0], ["Br", "4i", 0.2364, 0, 0.2511], ["Br", "8j", 0.247, 0.1715, 0.7543]], "relaxed_in": "r²SCAN+rVV10", "starting_structure": "a guess, made by putting other elements into another crystal's structure, and relaxing or resizing it with learned potentials"}, "values": {"is_altermagnet": false, "largest_spin_moment_within_a_sphere_μB": 0.79}, "ground_state": {"method": "r²SCAN+rVV10", "program": "dft", "energy_above_hull_meV_per_atom": 0, "magnetic_order": "antiferromagnetic", "kind_of_order_is_decided_in_this_method": false}, "notes_on_the_results": {"notes": ["In the calculated order, spins are opposed in all of the Yb–Yb pairs at 4.03 Å and in all at 4.05 Å. The real crystal's pattern can be another.", "It isn't an altermagnet, since an inversion takes one spin's atoms to the other's, which makes the two spins' bands the same at every k-point. None of the orders that were searched is one.", "The remaining notes are on the crystal's structure and ground state.", "The magnetic order is undecided, since the states that were compared may fill their orbitals differently."]}}